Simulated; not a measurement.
{"formula": "RbPaSe2Cl", "space_group": "P2_1/m", "property": "orbital make-up of the electronic states", "method": {"name": "r²SCAN+rVV10, with Löwdin's projections of the states", "program": "our DFT code", "known_error": "In our tests on 61 crystals, our DFT code and VASP agreed within 0.05 eV on a centre and 1 point on a share nine times in ten, but another choice of orbitals often changes a share by 10 to 60% of itself, and typically moves a centre by 0.1 eV, or by 0.3 for an early metal's d and 0.7 for a metal's p."}, "notes": ["Our DFT code projects the states on free atoms' orbitals, made orthogonal by Löwdin's method, and our own script averages over energy, so counts and shares are approximate.", "A shell's centre is the mean energy of the middle 80% of its filled states, over all its element's atoms, and its marks are the means around their 10% and 90% points. Its count includes its share of the bonds, so a formally empty shell has one too.", "Energies are from the valence-band top, and states are counted down to −12 eV, or −17 for Rb 4p, Pa 6d, Se 4p and Cl 3p. A shell may have gaps between its marks, so its centre is a mean and needn't be a level. Weight in a distant band can pull a mark far out, and the centre too.", "In reality the 5f states of Pa are much changed by spin–orbit coupling and by correlation, which are left out, so their figures are only a rough guide.", "The shares of the highest filled and the lowest empty state are means over any states that are degenerate with them. Those within 0.3 eV can differ, since a flatter band nearby can outweigh that state.", "The rest of the states lies in shells that aren't named, such as most elements' outer s, or in no orbital, as between the atoms. Most metals' empty p shells aren't projected on, so their neighbours' counts and shares take in part of that weight.", "The d shell of Pa is wide enough to take in part of the neighbours' states, so its weight in the filled states can be too high.", "These states are calculated without spin–orbit coupling, which would split Rb 4p and Se 4p.", "The remaining notes are on the crystal's structure and ground state.", "Few compounds of Pa have been made, so a missing competing phase is likelier than usual.", "A partly filled 5f shell has several states in r²SCAN, and a calculation can end in one that is up to 0.1 eV per atom above the lowest, with another gap and another ranking of the magnetic orders.", "r²SCAN puts the filled 5f levels of protactinium too high and the empty ones too low, so the real gap may be much wider than r²SCAN's.", "With spin–orbit coupling a gap in r²SCAN+rVV10 is usually too narrow, so it needn't be nearer the real one than the gap without.", "r²SCAN+rVV10 can choose the wrong magnetic order, or give one to a crystal that really has none."], "caution": "The crystal's structure or ground state is in some doubt; see the notes after the results.", "values": {"filled_shells": {"Rb 4p": {"electrons_per_atom": 6.0, "centre_eV": -11.54, "lower_mark_eV": -11.7, "upper_mark_eV": -11.4}, "Pa 6d": {"electrons_per_atom": 2.3, "centre_eV": null, "lower_mark_eV": null, "upper_mark_eV": -2.5}, "Pa 5f": {"electrons_per_atom": 1.8, "centre_eV": -1.06, "lower_mark_eV": -3.3, "upper_mark_eV": 0.0}, "Se 4p": {"electrons_per_atom": 4.6, "centre_eV": -2.87, "lower_mark_eV": -4.1, "upper_mark_eV": -2.0}, "Cl 3p": {"electrons_per_atom": 5.4, "centre_eV": -4.36, "lower_mark_eV": -5.0, "upper_mark_eV": -3.5}}, "shares_within_0.3_eV_of_the_valence_band_top_percent": {"Pa 5f": 99, "Pa 6d": 1}, "shares_within_0.3_eV_of_the_conduction_band_bottom_percent": {"Pa 5f": 82, "Pa 6d": 11, "Se 4p": 3, "Cl 3p": 1, "the rest": 3}, "shares_of_the_highest_filled_state_percent": {"Pa 5f": 99}, "shares_of_the_lowest_empty_state_percent": {"Pa 5f": 81, "Pa 6d": 13, "Se 4p": 3, "the rest": 3}}, "structure": {"cell": {"a": 9.093, "b": 4.239, "c": 9.092, "beta": 103.46}, "sites": [["Rb", "2e", 0.235, 0.25, 0.318], ["Pa", "2e", 0.3389, 0.25, 0.8245], ["Se", "2e", 0.6339, 0.25, 0.3709], ["Se", "2e", 0.664, 0.25, 0.9553], ["Cl", "2e", 0.0399, 0.25, 0.7488]], "relaxed_in": "r²SCAN+rVV10", "starting_structure": "a calculated one from the Alexandria database"}, "ground_state": {"method": "r²SCAN+rVV10", "program": "our DFT code", "energy_above_hull_meV_per_atom": 45, "magnetic_order": "antiferromagnetic", "kind_of_order_is_decided_in_this_method": false}, "notes_on_the_results": {"notes": ["Part of Pa 6d lies far down, among the s bands, which pull its lower mark down to −13.4 eV, and can pull its centre too, which comes out at −4.93 eV, so neither is given as a value.", "The highest energy at which Rb 4p holds most of the states is −11.39 eV, and the next band begins 6.30 eV above that.", "The remaining notes are on the crystal's structure and ground state.", "The ground state's moments on protactinium are the spins alone, without the orbital moments that spin–orbit coupling brings. The real moments on protactinium, and their order, may be quite different, or they may vanish.", "The magnetic order is undecided, since the lowest states are too close to rank with confidence."]}, "run_times": {"this_property": ["Our DFT code, r²SCAN+rVV10 single point with density of states (20 atoms, 4×4×4 k-mesh, 7×7×7 k-mesh for the density of states, spin-polarised): 9.8 min on 16 vCPUs (Intel Xeon)."]}}